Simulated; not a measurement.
{"formula": "VSe2", "space_group": "P-3m1", "property": "relaxed structure and ground state", "method": {"name": "PBE", "program": "dft", "in_general": "The crystal is relaxed with density functional theory in a plane-wave PAW code, using PBE, a GGA functional, with spin. DFT starts from a learned potential's guess (PET-MAD or PET-OMat) where that lies near the starting structure, and from the starting structure too where the guess goes far. A few collinear magnetic orders are tried wherever a moment survives, and the relaxation keeps the starting symmetry unless such an order lowers it. All this is at 0 K, for perfectly ordered crystals, without zero-point energy, spin–orbit coupling, a Hubbard U or long-range dispersion forces.", "caveats": ["The ground state's runs didn't search the filling of the open d or f shell, so a state of lower energy, perhaps with a gap, may have been missed."]}, "structure": {"cell": {"a": 3.341, "c": 7.054}, "sites": [["V", "1a", 0, 0, 0], ["Se", "2d", "1/3", "2/3", 0.2235]], "relaxed_in": "PBE", "starting_structure": "a calculated one from the Materials Project", "before_relaxation": {"space_group": "P-3m1", "cell": {"a": 3.426, "c": 6.35}, "sites": [["V", "1a", 0, 0, 0], ["Se", "2d", "1/3", "2/3", 0.2413]]}}, "values": {"volume_Å3_per_atom": 22.74, "density_g_per_cm3": 5.09, "formation_energy_eV_per_atom": -0.7, "band_gap_eV": 0.0, "magnetic_order": "antiferromagnetic", "net_spin_moment_μB_per_formula_unit": 0.0, "largest_atomic_spin_moment_μB": 0.59}, "notes_on_the_results": {"notes": ["Relaxed VSe₂: space group P-3m1, 3 atoms in the primitive cell, 22.74 Å³ per atom, 5.09 g/cm³", "Neighbours: V has 6 Se at 2.49 Å and 6 V at 3.34 Å [VSe₆ octahedron, angles 84 to 96°]. Se has 3 V at 2.49 Å.", "The strongest bonds, judged by their lengths, form layers, and the shortest contact between those is Se–Se at 4.35 Å.", "DFT ends in this structure both from the starting structure and from a learned potential's guess.", "Formation energy: −0.700 eV per atom, from bcc V (space group Im-3m) and trigonal Se (space group P3_121).", "Magnetism: undecided, since the lowest states are too close to rank with confidence. One has a net moment of 0.6 μB per formula unit, and the results here are for another, which is antiferromagnetic, with no net moment. Spins are parallel out to 6.68 Å, and opposed in all of the V–V pairs at 7.05 Å and in all at 7.81 Å. The spins form alternating (001) layers, 7.1 Å apart. The moments within atomic spheres, whose radii are about 0.4 of each atom's shortest bond and so grow with it, are V ±0.59, Se ±0.04 μB.", "This is the lowest state found from 14 collinear starts. On the structure relaxed from parallel spins, rougher runs with fewer k-points give the states these energies in meV per V, by the share of V–V pairs that are opposed: this order (none at 3.35 Å and all at 7.04 Å), −0.3; none at 3.35 Å and half at 7.04 Å, −0.2; parallel, 0; 2/3 at 3.35 Å and none at 7.04 Å, +7.9. With each relaxed and with the full k-points, this state lies 1.3 meV per V below parallel spins. The list leaves out further states, from +8.0 up.", "Band gap (PBE): none, so it is a metal. The density of states at the Fermi level, averaged over about 0.1 eV, is 0.49 per eV per atom."]}, "run_times": {"this_calculation": ["PBE single point, 17 runs: from 3 s (3 atoms, 540 k-points, light settings) to 24 s (12 atoms, 144 k-points, spin-polarised, light settings) on 4 vCPUs, summing to 2.4 min.", "PBE relaxation, 5 runs (spin-polarised): from 4 s (3 atoms, 243 k-points, 2 steps) to 21 s (6 atoms, 363 k-points, 10 steps) on 4 vCPUs, summing to 63 s.", "PBE relaxation, 4 runs (spin-polarised): from 13 s (3 atoms, 4,000 k-points, 8 steps) to 2.1 min (12 atoms, 1,000 k-points, 4 steps) on 16 vCPUs, summing to 3.6 min.", "PBE single point with band energies (6 atoms, 2,000 k-points, bands at 182 k-points, spin-polarised): 9 s on 16 vCPUs (AMD EPYC).", "Together these used 73 vCPU-minutes."]}}